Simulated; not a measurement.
{"formula": "Pr3Si2O7Cl3", "space_group": "P2_1", "property": "phonon spectrum", "method": {"name": "harmonic phonons by finite displacements in r²SCAN", "program": "Our DFT code for the forces and phonopy 4.13 for the interpolation, with our own scripts for the force constants and sums", "known_error": "In our tests of r²SCAN on insulators without moments, the highest optical frequency at Γ, without any longitudinal shift, was typically 1.3% from the measured one (91 crystals) and the entropy at 298 K 1.2% (62), with nine in ten within about 6 and 4%, but one soft polar mode was 30% too low."}, "notes": ["The force constants are from frozen waves at 8 distinct wavevectors, on a superlattice that is at least 10 Å across.", "The LO–TO splitting is from Born charges and ε∞ found by perturbation theory in our DFT code with r²SCAN.", "The optical frequencies at Γ are without the shift of the longitudinal modes.", "The sums over the modes are given whether or not the crystal survives to each temperature, and leave out anharmonicity and thermal expansion.", "The sums also lack the part of the 4f electrons that are held in the core.", "An instability between the calculated wavevectors could be missed, as could a weak one to a uniform strain.", "The Debye temperature is that of a Debye spectrum with the same mean frequency, and can lie far from the usual one, which rests on the sound waves.", "The dispersion's lines are in the reciprocal axes of the conventional cell, and run from Γ up to the wave that doubles the primitive cell. A point with * is interpolated, which is least sure for the lowest branches, and can make a real mode imaginary. At ζ = 0 the longitudinal modes have their shift for that direction.", "Wavevectors q are in the reciprocal axes of the conventional cell.", "Our tests of these vibrations against measurement had no crystal with a partly filled 4f shell in the core.", "The remaining notes are on the crystal's structure and ground state.", "Pr is calculated as trivalent, with its 4f electrons held in the core, so their moment and levels are left out. Its PAW file is pslibrary's, regenerated with an added f projector that was set by agreement with VASP.", "Pr's filled 4f level can really lie above the anions' bands, and narrow the gap greatly.", "The gap in r²SCAN is usually too narrow, unless a real 4f level lies inside it."], "structure": {"cell": {"a": 5.329, "b": 12.132, "c": 7.968, "beta": 110.73}, "sites": [["Pr", "2a", 0.1115, 0, 0.0802], ["Pr", "2a", 0.1755, 0.4775, 0.4697], ["Pr", "2a", 0.3562, 0.7539, 0.7977], ["Si", "2a", 0.2208, 0.1629, 0.4351], ["Si", "2a", 0.4303, 0.0507, 0.8166], ["O", "2a", 0.0445, 0.5943, 0.6925], ["O", "2a", 0.129, 0.289, 0.4026], ["O", "2a", 0.2238, 0.9479, 0.8035], ["O", "2a", 0.2559, 0.1224, 0.638], ["O", "2a", 0.2834, 0.5132, 0.1929], ["O", "2a", 0.4429, 0.112, -0.002], ["O", "2a", 0.47, 0.1253, 0.3759], ["Cl", "2a", 0.0152, 0.755, 0.0048], ["Cl", "2a", 0.2871, 0.8781, 0.4425], ["Cl", "2a", 0.3754, 0.3817, 0.8332]], "relaxed_in": "r²SCAN", "starting_structure": "a measured one from the Crystallography Open Database"}, "values": {"has_imaginary_modes": false, "highest_frequency_cm-1": 1087, "optical_frequencies_at_gamma_cm-1": [59, 67, 77, 81, 84, 84, 94, 99, 105, 109, 111, 118, 119, 126, 128, 135, 138, 140, 148, 149, 156, 158, 161, 162, 171, 172, 175, 180, 184, 185, 188, 192, 194, 198, 201, 204, 205, 221, 224, 225, 227, 239, 240, 254, 261, 270, 273, 288, 292, 297, 305, 330, 330, 346, 352, 373, 375, 418, 420, 428, 430, 460, 464, 484, 497, 504, 510, 543, 546, 550, 562, 669, 672, 847, 850, 868, 884, 895, 896, 923, 925, 988, 989, 997, 1030, 1057, 1066], "highest_longitudinal_frequency_at_gamma_cm-1": 1087, "frequencies_at_zone_boundary_cm-1": {"q = (0, 1/2, 0)": [39, 39, 41, 41, 67, 67, 84, 84, 91, 91, 103, 103, 108, 108, 118, 118, 131, 131, 135, 135, 144, 144, 152, 152, 162, 162, 170, 170, 176, 176, 186, 186, 188, 188, 194, 194, 198, 198, 205, 205, 225, 225, 230, 230, 237, 237, 260, 260, 272, 272, 292, 292, 317, 317, 330, 330, 350, 350, 374, 374, 419, 419, 430, 430, 462, 462, 498, 498, 508, 508, 547, 547, 560, 560, 671, 671, 849, 849, 884, 884, 898, 898, 924, 924, 989, 989, 1026, 1026, 1067, 1067], "q = (0, 0, 1/2)": [51, 64, 68, 70, 73, 79, 80, 86, 87, 90, 104, 108, 109, 109, 117, 118, 122, 126, 137, 142, 143, 144, 147, 152, 162, 162, 166, 168, 175, 176, 177, 183, 188, 189, 192, 200, 203, 205, 205, 207, 225, 229, 230, 238, 239, 242, 251, 259, 263, 271, 288, 288, 295, 312, 324, 328, 354, 360, 369, 377, 422, 423, 433, 435, 460, 466, 489, 496, 512, 520, 528, 553, 568, 573, 667, 683, 848, 854, 872, 881, 893, 907, 922, 922, 981, 996, 1003, 1030, 1069, 1080], "q = (0, 1/2, 1/2)": [55, 55, 69, 69, 75, 75, 82, 82, 95, 95, 104, 104, 113, 113, 116, 116, 128, 128, 135, 135, 140, 140, 150, 150, 162, 162, 171, 171, 174, 174, 181, 181, 191, 191, 195, 195, 202, 202, 205, 205, 227, 227, 232, 232, 243, 243, 253, 253, 266, 266, 291, 291, 305, 305, 323, 323, 358, 358, 373, 373, 423, 423, 434, 434, 462, 462, 493, 493, 518, 518, 537, 537, 570, 570, 675, 675, 850, 850, 877, 877, 901, 901, 922, 922, 985, 985, 1020, 1020, 1074, 1074], "q = (1/2, 0, 0)": [64, 68, 81, 83, 84, 87, 89, 98, 102, 104, 106, 107, 108, 116, 118, 122, 123, 134, 134, 140, 141, 141, 142, 147, 149, 157, 160, 163, 167, 168, 177, 178, 182, 186, 194, 196, 204, 204, 212, 215, 232, 236, 242, 242, 248, 255, 257, 258, 265, 268, 287, 290, 296, 308, 340, 341, 342, 343, 377, 381, 415, 431, 451, 454, 460, 467, 486, 497, 506, 509, 523, 525, 547, 562, 663, 671, 840, 841, 878, 883, 905, 906, 952, 958, 989, 993, 1010, 1015, 1057, 1057], "q = (1/2, 1/2, 0)": [65, 65, 82, 82, 87, 87, 93, 93, 100, 100, 106, 106, 112, 112, 117, 117, 127, 127, 137, 137, 142, 142, 148, 148, 157, 157, 158, 158, 172, 172, 177, 177, 182, 182, 196, 196, 204, 204, 214, 214, 231, 231, 242, 242, 254, 254, 257, 257, 266, 266, 291, 291, 300, 300, 340, 340, 343, 343, 378, 378, 422, 422, 453, 453, 464, 464, 492, 492, 507, 507, 524, 524, 554, 554, 667, 667, 840, 840, 881, 881, 906, 906, 954, 954, 992, 992, 1013, 1013, 1057, 1057], "q = (1/2, 0, 1/2)": [68, 71, 77, 78, 81, 84, 97, 98, 101, 105, 107, 110, 111, 118, 118, 120, 125, 126, 136, 137, 144, 144, 146, 148, 152, 154, 160, 161, 166, 170, 172, 179, 182, 183, 188, 190, 206, 211, 212, 216, 227, 238, 240, 243, 250, 251, 253, 254, 267, 272, 291, 292, 301, 303, 332, 336, 346, 347, 383, 384, 418, 424, 443, 447, 474, 476, 483, 495, 501, 506, 522, 524, 551, 562, 666, 666, 842, 842, 870, 878, 917, 925, 943, 947, 979, 995, 1010, 1027, 1056, 1057], "q = (1/2, 1/2, 1/2)": [69, 69, 80, 80, 82, 82, 94, 94, 105, 105, 107, 107, 113, 113, 120, 120, 123, 123, 138, 138, 143, 143, 149, 149, 156, 156, 162, 162, 169, 169, 177, 177, 180, 180, 187, 187, 209, 209, 214, 214, 232, 232, 240, 240, 251, 251, 254, 254, 271, 271, 290, 290, 303, 303, 334, 334, 346, 346, 384, 384, 421, 421, 445, 445, 474, 474, 489, 489, 503, 503, 523, 523, 557, 557, 666, 666, 842, 842, 874, 874, 921, 921, 945, 945, 984, 984, 1021, 1021, 1057, 1057]}, "dispersion_cm-1": {"(ζ, 0, 0)": {"ζ = 0": [0, 0, 0, 59, 67, 77, 82, 84, 85, 94, 102, 105, 109, 111, 119, 122, 126, 135, 135, 138, 140, 148, 149, 156, 158, 162, 171, 171, 175, 176, 180, 185, 186, 189, 192, 195, 201, 203, 204, 209, 221, 224, 225, 238, 240, 246, 261, 270, 273, 283, 288, 292, 299, 314, 330, 330, 346, 352, 373, 375, 418, 423, 428, 431, 460, 464, 484, 497, 504, 524, 543, 550, 551, 570, 669, 672, 847, 853, 868, 889, 895, 900, 923, 961, 988, 989, 997, 1031, 1057, 1073], "ζ = 1/4*": [49, 53, 69, 70, 81, 84, 86, 89, 93, 97, 100, 105, 108, 115, 120, 122, 125, 130, 135, 137, 140, 146, 146, 151, 155, 161, 162, 169, 170, 175, 176, 182, 187, 189, 193, 194, 198, 203, 208, 213, 227, 229, 236, 237, 244, 254, 259, 265, 268, 274, 289, 293, 294, 310, 335, 337, 344, 347, 372, 378, 416, 424, 438, 446, 461, 465, 485, 496, 508, 517, 535, 536, 549, 566, 667, 672, 843, 846, 875, 890, 898, 901, 937, 961, 988, 990, 1003, 1024, 1057, 1064], "ζ = 1/2": [64, 68, 81, 83, 84, 87, 89, 98, 102, 104, 106, 107, 108, 116, 118, 122, 123, 134, 134, 140, 141, 141, 142, 147, 149, 157, 160, 163, 167, 168, 177, 178, 182, 186, 194, 196, 204, 204, 212, 215, 232, 236, 242, 242, 248, 255, 257, 258, 265, 268, 287, 290, 296, 308, 340, 341, 342, 343, 377, 381, 415, 431, 451, 454, 460, 467, 486, 497, 506, 509, 523, 525, 547, 562, 663, 671, 840, 841, 878, 883, 905, 906, 952, 958, 989, 993, 1010, 1015, 1057, 1057]}, "(0, ζ, 0)": {"ζ = 0": [0, 0, 0, 60, 67, 80, 81, 84, 87, 95, 99, 107, 111, 111, 118, 124, 126, 128, 135, 140, 141, 148, 149, 157, 158, 161, 170, 172, 174, 180, 184, 185, 186, 188, 194, 196, 198, 204, 204, 205, 224, 225, 227, 227, 239, 242, 254, 262, 270, 275, 290, 297, 305, 325, 330, 331, 348, 352, 373, 375, 418, 420, 430, 430, 460, 464, 497, 500, 505, 510, 546, 548, 558, 562, 669, 673, 848, 850, 884, 885, 896, 900, 924, 925, 989, 989, 1023, 1029, 1066, 1068], "ζ = 1/4*": [20, 22, 37, 55, 59, 78, 80, 86, 90, 98, 98, 106, 108, 114, 115, 122, 126, 132, 135, 137, 142, 146, 149, 157, 159, 162, 170, 171, 174, 178, 185, 186, 187, 189, 194, 196, 196, 201, 204, 205, 225, 225, 227, 229, 237, 241, 256, 262, 271, 274, 290, 294, 309, 323, 330, 331, 348, 351, 373, 374, 418, 420, 430, 430, 460, 463, 497, 499, 506, 510, 546, 548, 559, 561, 669, 672, 849, 850, 884, 885, 897, 900, 924, 924, 989, 989, 1024, 1029, 1067, 1068], "ζ = 1/2": [39, 39, 41, 41, 67, 67, 84, 84, 91, 91, 103, 103, 108, 108, 118, 118, 131, 131, 135, 135, 144, 144, 152, 152, 162, 162, 170, 170, 176, 176, 186, 186, 188, 188, 194, 194, 198, 198, 205, 205, 225, 225, 230, 230, 237, 237, 260, 260, 272, 272, 292, 292, 317, 317, 330, 330, 350, 350, 374, 374, 419, 419, 430, 430, 462, 462, 498, 498, 508, 508, 547, 547, 560, 560, 671, 671, 849, 849, 884, 884, 898, 898, 924, 924, 989, 989, 1026, 1026, 1067, 1067]}, "(0, 0, ζ)": {"ζ = 0": [0, 0, 0, 59, 67, 77, 82, 84, 84, 94, 101, 105, 109, 111, 118, 119, 126, 132, 135, 138, 147, 148, 153, 156, 158, 162, 165, 171, 175, 180, 184, 185, 187, 190, 192, 195, 199, 201, 204, 209, 221, 224, 225, 235, 239, 240, 261, 262, 273, 282, 288, 292, 298, 314, 330, 332, 346, 353, 375, 375, 418, 421, 428, 433, 460, 464, 484, 502, 504, 534, 543, 550, 555, 580, 669, 672, 847, 858, 868, 884, 895, 899, 923, 925, 988, 997, 998, 1039, 1057, 1087], "ζ = 1/4*": [33, 37, 58, 69, 72, 75, 79, 86, 88, 94, 97, 100, 106, 112, 115, 121, 123, 134, 136, 140, 146, 148, 150, 156, 158, 164, 165, 168, 174, 179, 180, 183, 188, 190, 192, 198, 199, 203, 203, 211, 224, 225, 231, 233, 239, 243, 255, 263, 266, 277, 288, 291, 296, 313, 326, 329, 352, 355, 372, 376, 420, 422, 431, 434, 459, 465, 487, 499, 508, 527, 534, 553, 566, 572, 667, 679, 847, 856, 871, 883, 892, 904, 922, 923, 983, 996, 1002, 1035, 1063, 1084], "ζ = 1/2": [51, 64, 68, 70, 73, 79, 80, 86, 87, 90, 104, 108, 109, 109, 117, 118, 122, 126, 137, 142, 143, 144, 147, 152, 162, 162, 166, 168, 175, 176, 177, 183, 188, 189, 192, 200, 203, 205, 205, 207, 225, 229, 230, 238, 239, 242, 251, 259, 263, 271, 288, 288, 295, 312, 324, 328, 354, 360, 369, 377, 422, 423, 433, 435, 460, 466, 489, 496, 512, 520, 528, 553, 568, 573, 667, 683, 848, 854, 872, 881, 893, 907, 922, 922, 981, 996, 1003, 1030, 1069, 1080]}}, "density_of_states": {"bin_width_cm-1": 100, "percent_of_modes": [11, 30, 18, 8, 9, 7, 2, 0, 5, 6, 4]}, "mean_frequency_cm-1": 364, "mean_frequency_by_element_cm-1": {"Pr": 128, "Si": 593, "O": 481, "Cl": 172}, "debye_temperature_of_the_mean_frequency_K": 698, "widest_gap_cm-1": 157, "branch_groups": [{"branches": 58, "range_cm-1": [0, 360], "kinetic_energy_percent": {"O": 32, "Cl": 31, "Pr": 31}}, {"branches": 2, "range_cm-1": [369, 384], "kinetic_energy_percent": {"O": 86, "Si": 12}}, {"branches": 6, "range_cm-1": [413, 476], "kinetic_energy_percent": {"O": 86, "Si": 12}}, {"branches": 8, "range_cm-1": [483, 580], "kinetic_energy_percent": {"O": 77, "Si": 22}}, {"branches": 2, "range_cm-1": [663, 683], "kinetic_energy_percent": {"Si": 54, "O": 45}}, {"branches": 2, "range_cm-1": [840, 858], "kinetic_energy_percent": {"O": 80, "Si": 20}}, {"branches": 6, "range_cm-1": [868, 963], "kinetic_energy_percent": {"O": 64, "Si": 35}}, {"branches": 4, "range_cm-1": [979, 1048], "kinetic_energy_percent": {"O": 61, "Si": 39}}, {"branches": 2, "range_cm-1": [1055, 1087], "kinetic_energy_percent": {"O": 81, "Si": 19}}], "zero_point_energy_meV_per_atom": 67.7, "vibrational_free_energy_meV_per_atom": {"50 K": 67, "100 K": 65, "200 K": 54, "298 K": 34, "600 K": -61, "1000 K": -242}, "vibrational_entropy_J_per_K_mol_atoms": {"50 K": 1.8, "100 K": 6.5, "200 K": 15.5, "298 K": 22.5, "600 K": 37.2, "1000 K": 49.2}, "isochoric_heat_capacity_J_per_K_mol_atoms": {"50 K": 4.1, "100 K": 9.8, "200 K": 15.9, "298 K": 19.0, "600 K": 22.8, "1000 K": 24.1}, "isochoric_specific_heat_at_298_K_J_per_g_K": 0.408, "mean_on_site_force_constant_N_per_m": {"Pr": 174, "Si": 742, "O": 295, "Cl": 69}, "rms_displacement_along_one_axis_at_298_K_Å": {"Pr": 0.076, "Si": 0.068, "O": 0.09, "Cl": 0.104}, "rms_displacement_along_one_axis_at_0_K_Å": {"Pr": 0.034, "Si": 0.041, "O": 0.057, "Cl": 0.056}, "rms_displacement_by_axis_at_298_K_Å": {"Pr": {"a": 0.076, "b": 0.078, "c": 0.073}, "Si": {"a": 0.067, "b": 0.069, "c": 0.066}, "O": {"a": 0.091, "b": 0.09, "c": 0.088}, "Cl": {"a": 0.099, "b": 0.109, "c": 0.1}}}, "ground_state": {"method": "r²SCAN", "program": "our DFT code", "energy_above_hull_meV_per_atom": 1, "magnetic_order_without_4f_moments": "none"}, "notes_on_the_results": {"notes": ["The zone's boundary is listed only where a wave doubles the cell. The softest mode there has 64% of its kinetic energy on Pr, 16% on O and 13% on Cl."]}, "run_times": {"this_property": ["Our DFT code, r²SCAN single point (30 atoms, 32 k-points): 50 s on 4 vCPUs (Intel Xeon).", "Our DFT code, r²SCAN single point, 405 runs: from 9 s (30 atoms, 32 k-points) to 98 s (60 atoms, 16 k-points) on 16 vCPUs, summing to 4.0 h.", "Our DFT code, r²SCAN DFPT permittivity and Born charges with their ground state (30 atoms, 24 k-points, 96-point k-mesh for the field's response in a reduced basis): 6.9 min on 16 vCPUs (Intel Xeon).", "phonopy, phonon spectrum and thermal properties from given force constants (30 atoms): 10 s on 4 vCPUs (AMD EPYC).", "phonopy, phonon density of states from given force constants (30 atoms): 4 s on 4 vCPUs (AMD EPYC).", "phonopy, phonon dispersion from given force constants (30 atoms): 2 s on 4 vCPUs (AMD EPYC).", "Together these used 65 vCPU-hours."]}}